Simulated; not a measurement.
{"material": "amorphous SiO₂/largely crystalline HfO₂ with an oxide layer of 75% Ga and 25% Ge", "family": "dipole layers between amorphous silica and largely crystalline hafnia", "design": {"dopant": "Ge", "codopant": "Ga", "share": 75}, "added_cations_1e14_per_cm2": {"Ga": 5.44, "Ge": 1.81}, "method": "Learned potentials made this structure. NEP89 quenched the two films, and PET-MAD relaxed them, and then, with every mass set to 25 u, melted the middle of the stack at 5000 K, held it at 3200 K for 4.5 ps, cooled it to 1400 K in 9 ps and then to 100 K, and relaxed it. r²SCAN at 500 eV (PAW, Γ point, dipole correction) then relaxed it for up to 12 steps, towards 0.12 eV/Å. Atoms tagged 0 stayed where the potentials put them, and those tagged 2 moved as one body. The undoped stacks' and crystalline oxides' values were calculated beforehand in the DFT code, with the same PAW files. A threshold shift is the vacuum step of a blank, which is the same stack with a layer of HfO₂, less this stack's.", "check_against_measurements": "This method missed its check: for six elements, differences between mean shifts were 0.32 V off, where 0.25 was allowed and predicting no change gives 0.44. That supports a large change's direction, and not its size. The other quantities are unchecked. No measured shift was compared for Ga. No measured shift was compared for Ge.", "limits": "There is no silicon channel, gate metal or fixed charge, and the layer was put at the interface by hand. The potentials have no explicit long-range electrostatics. PET-MAD's energies favour large dipoles more than r²SCAN's do, so it probably exaggerates differences between layers. The slab's free faces can set its gap. The melt's height is fixed by an assumed volume for each oxide, which the added thickness mostly repeats.", "note": "This is one small glass. Its step scatters from glass to glass by 0.6 to 1.2 V, depending on the layer, so only the mean of many is a prediction. A state's shares are as the DFT code divides it among the atoms, and another division would give other shares.", "zero_of_the_shifts": "The blank only adds HfO₂ to HfO₂, which should shift nothing, yet its vacuum step lies 0.26 ± 0.05 V from that of the stack with no layer, for an unknown cause. So the zero of these shifts is unsure by about that much, and those from the blank were mostly more negative than the measured ones.", "threshold_shift_of_all_cells_V": {"mean": 0.175, "standard_error": 0.072, "cells": 128, "mean_from_the_stack_with_no_layer": 0.44}, "r2SCAN": {"vacuum_step_hafnia_less_silica_eV": -1.965, "slab_gap_eV": 3.979, "highest_filled_state_shares": {"O": 0.95, "Si": 0.0, "Hf": 0.02, "Ga": 0.02, "Ge": 0.0}, "lowest_empty_state_shares": {"O": 0.41, "Si": 0.0, "Hf": 0.55, "Ga": 0.03, "Ge": 0.0}, "threshold_shift_V": 0.911, "largest_force_left_eV_per_angstrom": 0.104, "dopants": {"Ga": {"effective_coordination_number": 4.12, "oxygen_bond_angstrom": 1.884, "share_of_its_oxygens_on_Si": 0.4, "share_of_its_oxygens_on_Hf": 0.6}, "Ge": {"effective_coordination_number": 3.95, "oxygen_bond_angstrom": 1.736, "share_of_its_oxygens_on_Si": 0.38, "share_of_its_oxygens_on_Hf": 0.62}}, "Si_O_Si_bridges": 40, "oxygens_on_one_Si": 17, "O_O_bonds": 0}, "structure_from_the_learned_potentials": {"cell_angstrom": [10.5, 10.5, 29.0], "elements": "O Si O O O Si Si Si Si O O Si O O Si O O Si O O O Si O O O O O Si Si Si O O O O O Si O Si O Si O O O Si Si O O O Si Si O O Si O Si O O O O O O Si O O Si O O O O O O Si Hf O O Hf O Hf O Hf O O Hf O Hf O O O O O Hf Hf Hf O O Hf O O O Hf O Hf O Hf O O O O Hf Hf Hf Hf O Hf O O O Hf O O O O O Hf O Hf O O O O Hf O O O O Hf O O O O O Hf O O O Ga O O Ga O O O O O O Ga Ga O O Ga Ge O Ge Ga O", "tags": "000101101000011110101101111000110100010111000001100111101000011001010111222211211122221111112221221122221111221112222112212122111112211121222211111111111111111111111", "positions_angstrom": [[9.705, 2.914, 5.424], [5.353, 4.503, 6.835], [2.316, 9.972, 5.949], [6.074, 3.396, 10.648], [0.91, 6.389, 7.764], [1.069, 6.148, 13.634], [5.612, 8.99, 11.124], [0.956, 6.766, 6.165], [2.221, 4.625, 11.356], [6.154, 0.969, 8.03], [7.594, 1.298, 5.862], [10.492, 2.656, 8.574], [0.578, 3.699, 7.479], [7.023, 8.434, 10.518], [4.629, 2.665, 10.945], [1.908, 4.92, 9.789], [2.488, 9.949, 10.115], [9.18, 1.547, 6.201], [4.337, 8.095, 10.645], [6.654, 5.392, 6.455], [4.641, 9.156, 18.161], [2.788, 8.537, 10.886], [1.204, 1.643, 8.952], [1.567, 1.141, 12.81], [2.185, 5.822, 12.446], [5.516, 10.362, 10.282], [1.032, 3.59, 11.912], [7.882, 5.614, 7.461], [3.874, 9.891, 6.485], [2.011, 6.292, 8.95], [4.192, 1.25, 17.724], [6.353, 6.053, 10.161], [5.508, 2.968, 6.318], [2.864, 5.744, 16.392], [10.183, 0.298, 5.851], [0.75, 9.684, 6.414], [4.953, 0.424, 5.783], [7.554, 7.107, 9.785], [9.308, 1.839, 7.799], [4.708, 2.24, 13.75], [0.118, 10.458, 10.657], [3.36, 3.013, 14.181], [0.666, 5.363, 5.342], [6.073, 1.426, 6.465], [3.725, 6.947, 6.648], [9.153, 5.271, 6.616], [5.13, 4.514, 8.456], [3.627, 3.877, 11.349], [9.94, 3.158, 11.511], [10.303, 4.247, 6.158], [4.221, 5.457, 6.19], [9.888, 3.273, 9.916], [1.156, 0.052, 9.406], [10.243, 9.754, 13.193], [6.309, 4.561, 9.56], [3.804, 10.355, 8.049], [9.659, 1.742, 12.194], [2.442, 7.147, 5.712], [4.506, 8.368, 6.41], [0.769, 9.697, 8.047], [0.193, 8.203, 5.948], [9.371, 4.876, 18.636], [7.96, 8.959, 18.125], [7.91, 7.113, 8.111], [4.909, 0.551, 8.999], [1.835, 7.416, 10.166], [7.689, 4.542, 8.682], [4.198, 1.9, 9.599], [3.37, 6.848, 8.244], [5.438, 9.277, 12.706], [8.879, 6.609, 10.576], [0.203, 0.45, 12.232], [0.989, 6.472, 23.219], [0.981, 2.47, 21.651], [0.989, 4.995, 21.835], [4.487, 1.218, 23.232], [4.907, 0.968, 14.831], [2.843, 10.135, 18.37], [2.739, 5.322, 23.652], [0.977, 2.216, 19.445], [2.685, 6.352, 19.312], [8.182, 3.644, 18.26], [6.236, 3.881, 22.125], [6.239, 0.07, 23.658], [0.985, 1.215, 23.231], [7.985, 10.249, 21.837], [6.206, 6.28, 19.806], [1.53, 3.081, 17.796], [2.61, 3.574, 20.04], [0.03, 4.996, 17.458], [6.903, 4.64, 14.567], [4.361, 2.335, 19.53], [7.988, 6.471, 23.222], [4.484, 7.719, 21.644], [0.987, 10.25, 21.83], [6.304, 4.764, 18.161], [2.736, 2.512, 23.606], [7.982, 2.472, 21.646], [10.122, 9.908, 16.044], [9.834, 9.84, 18.085], [6.24, 7.761, 23.599], [7.986, 1.22, 23.23], [4.488, 10.246, 21.843], [2.737, 3.88, 22.13], [9.948, 3.724, 19.874], [8.652, 4.364, 15.327], [6.222, 3.546, 19.902], [5.498, 5.848, 15.133], [6.237, 9.133, 22.127], [9.736, 9.136, 22.116], [3.885, 9.564, 13.946], [2.547, 4.727, 18.054], [5.083, 6.55, 17.66], [4.488, 6.466, 23.227], [2.731, 7.764, 23.597], [9.73, 2.516, 23.608], [7.983, 7.721, 21.637], [1.017, 7.467, 19.617], [4.153, 8.238, 15.326], [9.738, 5.326, 23.649], [4.486, 4.995, 21.836], [9.528, 1.048, 19.231], [9.738, 7.767, 23.587], [4.612, 7.513, 19.476], [4.484, 2.468, 21.646], [2.736, 9.132, 22.122], [9.866, 6.234, 19.614], [0.509, 2.412, 15.245], [2.788, 8.828, 19.992], [6.071, 1.011, 19.793], [7.949, 7.452, 19.535], [9.738, 0.072, 23.647], [6.237, 5.32, 23.65], [9.784, 8.791, 19.954], [2.708, 1.009, 19.805], [7.777, 2.084, 19.481], [2.732, 0.07, 23.65], [6.278, 8.787, 20.02], [7.987, 4.999, 21.834], [0.989, 7.721, 21.633], [6.234, 2.512, 23.601], [9.735, 3.883, 22.131], [7.025, 0.946, 17.472], [1.1, 8.699, 18.06], [4.597, 1.653, 12.223], [0.63, 9.04, 14.59], [0.974, 4.702, 14.414], [2.129, 10.171, 15.161], [0.914, 0.819, 15.968], [7.348, 6.033, 13.156], [6.128, 3.521, 16.486], [4.356, 3.975, 18.284], [1.09, 0.68, 17.829], [8.912, 4.186, 12.138], [2.683, 8.847, 12.5], [1.626, 2.77, 13.736], [10.342, 4.147, 15.792], [1.344, 7.381, 14.63], [10.178, 6.562, 12.939], [6.31, 10.044, 18.524], [4.306, 6.653, 16.035], [8.071, 5.955, 18.122], [8.753, 5.939, 12.197], [5.604, 1.736, 16.517], [6.049, 3.102, 13.735]]}, "structure_after_r2SCAN": {"cell_angstrom": [10.5, 10.5, 29.0], "elements": "O Si O O O Si Si Si Si O O Si O O Si O O Si O O O Si O O O O O Si Si Si O O O O O Si O Si O Si O O O Si Si O O O Si Si O O Si O Si O O O O O O Si O O Si O O O O O O Si Hf O O Hf O Hf O Hf O O Hf O Hf O O O O O Hf Hf Hf O O Hf O O O Hf O Hf O Hf O O O O Hf Hf Hf Hf O Hf O O O Hf O O O O O Hf O Hf O O O O Hf O O O O Hf O O O O O Hf O O O Ga O O Ga O O O O O O Ga Ga O O Ga Ge O Ge Ga O", "tags": "000101101000011110101101111000110100010111000001100111101000011001010111222211211122221111112221221122221111221112222112212122111112211121222211111111111111111111111", "positions_angstrom": [[9.705, 2.914, 5.424], [5.353, 4.503, 6.835], [2.316, 9.972, 5.949], [6.088, 3.366, 10.624], [0.91, 6.389, 7.764], [1.182, 6.079, 13.588], [5.652, 8.963, 11.061], [0.956, 6.766, 6.165], [2.265, 4.593, 11.317], [6.154, 0.969, 8.03], [7.594, 1.298, 5.862], [10.492, 2.656, 8.574], [0.578, 3.699, 7.479], [7.07, 8.423, 10.482], [4.65, 2.624, 10.918], [1.952, 4.901, 9.761], [2.468, 9.941, 10.127], [9.18, 1.547, 6.201], [4.363, 8.098, 10.567], [6.654, 5.392, 6.455], [4.859, 8.857, 17.976], [2.815, 8.52, 10.857], [1.204, 1.643, 8.952], [1.605, 1.102, 12.668], [2.301, 5.78, 12.411], [5.54, 10.355, 10.265], [1.056, 3.579, 11.867], [7.882, 5.614, 7.461], [3.874, 9.891, 6.485], [2.011, 6.292, 8.95], [4.426, 0.945, 17.528], [6.39, 6.032, 10.188], [5.508, 2.968, 6.318], [3.062, 5.489, 16.186], [10.183, 0.298, 5.851], [0.75, 9.684, 6.414], [4.953, 0.424, 5.783], [7.584, 7.087, 9.766], [9.308, 1.839, 7.799], [4.796, 2.12, 13.672], [0.069, 10.458, 10.596], [3.445, 2.841, 14.18], [0.666, 5.363, 5.342], [6.073, 1.426, 6.465], [3.725, 6.947, 6.648], [9.153, 5.271, 6.616], [5.13, 4.514, 8.456], [3.652, 3.819, 11.354], [9.958, 3.15, 11.503], [10.303, 4.247, 6.158], [4.221, 5.457, 6.19], [9.884, 3.289, 9.911], [1.152, 0.051, 9.389], [10.307, 9.705, 13.107], [6.312, 4.552, 9.556], [3.804, 10.355, 8.049], [9.672, 1.733, 12.182], [2.442, 7.147, 5.712], [4.506, 8.368, 6.41], [0.769, 9.697, 8.047], [0.193, 8.203, 5.948], [9.604, 4.587, 18.483], [8.171, 8.689, 17.936], [7.91, 7.113, 8.111], [4.909, 0.551, 8.999], [1.841, 7.4, 10.171], [7.689, 4.542, 8.682], [4.186, 1.894, 9.572], [3.37, 6.848, 8.244], [5.529, 9.192, 12.65], [8.948, 6.593, 10.501], [0.209, 0.433, 12.162], [1.222, 6.109, 23.002], [1.214, 2.107, 21.434], [1.222, 4.632, 21.618], [4.72, 0.855, 23.014], [5.06, 0.811, 14.692], [3.056, 9.821, 18.17], [2.972, 4.959, 23.434], [1.218, 1.908, 19.248], [2.892, 6.026, 19.082], [8.435, 3.358, 18.072], [6.47, 3.519, 21.908], [6.472, -0.293, 23.44], [1.218, 0.852, 23.013], [8.218, 9.886, 21.619], [6.424, 5.959, 19.597], [1.761, 2.768, 17.58], [2.844, 3.243, 19.821], [0.283, 4.748, 17.331], [7.095, 4.512, 14.296], [4.593, 2.016, 19.315], [8.221, 6.108, 23.004], [4.717, 7.356, 21.426], [1.22, 9.887, 21.612], [6.553, 4.468, 17.947], [2.969, 2.149, 23.388], [8.215, 2.109, 21.428], [10.285, 9.786, 15.896], [10.046, 9.559, 17.907], [6.473, 7.398, 23.382], [8.22, 0.857, 23.012], [4.721, 9.884, 21.625], [2.97, 3.517, 21.912], [10.197, 3.409, 19.679], [8.775, 4.34, 15.221], [6.456, 3.21, 19.674], [5.628, 5.603, 14.895], [6.47, 8.77, 21.91], [9.969, 8.773, 21.898], [4.005, 9.421, 13.901], [2.792, 4.412, 17.819], [5.316, 6.269, 17.441], [4.721, 6.103, 23.009], [2.964, 7.401, 23.379], [9.963, 2.153, 23.39], [8.216, 7.358, 21.419], [1.234, 7.146, 19.389], [4.292, 8.04, 15.229], [9.971, 4.964, 23.432], [4.72, 4.632, 21.619], [9.75, 0.743, 19.06], [9.971, 7.404, 23.369], [4.825, 7.183, 19.262], [4.717, 2.105, 21.429], [2.969, 8.77, 21.904], [10.062, 5.921, 19.485], [0.575, 2.276, 15.106], [2.996, 8.487, 19.772], [6.292, 0.672, 19.621], [8.165, 7.146, 19.325], [9.972, -0.291, 23.43], [6.47, 4.957, 23.432], [10.015, 8.468, 19.744], [2.955, 0.68, 19.612], [7.991, 1.759, 19.25], [2.966, -0.293, 23.433], [6.494, 8.456, 19.812], [8.22, 4.636, 21.616], [1.222, 7.358, 21.415], [6.467, 2.15, 23.383], [9.968, 3.521, 21.913], [7.241, 0.707, 17.319], [1.308, 8.402, 17.843], [4.601, 1.565, 12.15], [0.765, 8.961, 14.432], [1.08, 4.61, 14.316], [2.282, 10.09, 15.03], [1.072, 0.723, 15.866], [7.469, 6.107, 13.085], [6.365, 3.264, 16.288], [4.598, 3.677, 18.084], [1.307, 0.394, 17.689], [8.94, 4.193, 12.157], [2.745, 8.773, 12.48], [1.726, 2.682, 13.632], [10.449, 4.0, 15.657], [1.437, 7.295, 14.608], [10.327, 6.537, 12.842], [6.521, 9.743, 18.33], [4.491, 6.42, 15.848], [8.315, 5.67, 17.93], [8.869, 5.976, 12.13], [5.83, 1.5, 16.34], [6.135, 2.978, 13.564]]}, "run_times": ["melt and quench of 2 cells with the learned potential PET-MAD, 64 runs (165 atoms): 2,608 to 5,691 s each on 4 vCPUs (AMD EPYC, Intel Xeon).", "r²SCAN relaxation, 128 runs (165 atoms): 103 to 816 s each on 16 vCPUs (AMD EPYC, Intel Xeon).", "HSE06 single point, 4 runs (165 atoms): 396 to 759 s each on 16 vCPUs (AMD EPYC)."]}